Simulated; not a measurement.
{"formula": "Zn2MoO4(TeO3)", "space_group": "P2_1", "property": "the gap and the moments in a hybrid functional", "method": {"name": "a hybrid functional, starting from the crystal as relaxed in r²SCAN", "program": "dft", "settings": {"hybrid": "r2SCANh"}, "run_in": "r²SCANh", "as_run": ["The DFT code calculated the crystal as relaxed in r²SCAN, with no atom moved, in r²SCANh, which has 10% exact exchange at every range, with the rest of exchange and correlation from r²SCAN."], "in_general": "Bands and any moments are made self-consistent in the hybrid from the ground state's magnetic order, with atoms held and without spin–orbit coupling. The less a crystal screens, the more exact exchange it needs. In our tests against 125 nonmagnetic solids' measured gaps, HSE06 was mostly nearer where PBE0 gave under 5 eV, which averaged 0.5 too wide. PBE0 was nearer above. Beyond 6.5 eV both fell short. The DFT code gives the levels and the moments, and our own scripts find the band edges among them."}, "notes": ["The DFT code calculated the crystal as relaxed in r²SCAN, with no atom moved, in r²SCANh, which has 10% exact exchange at every range, with the rest of exchange and correlation from r²SCAN."], "values": {"band_gap_by_r²SCANh_in_eV": 4.62}, "structure": {"cell": {"a": 5.163, "b": 8.43, "c": 7.267, "beta": 99.53}, "sites": [["Zn", "2a", 0.0233, 0, 0.2616], ["Zn", "2a", 0.4476, 0.176, 0.9859], ["Mo", "2a", 0.4227, 0.67, 0.4832], ["Te", "2a", 0.0141, 0.8886, 0.8574], ["O", "2a", 0.1882, 0.346, 0.954], ["O", "2a", 0.2057, 0.6972, 0.8689], ["O", "2a", 0.2212, 0.5204, 0.5522], ["O", "2a", 0.2454, 0.8484, 0.4473], ["O", "2a", 0.2522, 0.9891, 0.0487], ["O", "2a", 0.2872, 0.1935, 0.3453], ["O", "2a", 0.4966, 0.1096, 0.7337]], "relaxed_in": "r²SCAN", "starting_structure": "a measured one from the Crystallography Open Database"}, "notes_on_the_results": {"notes": ["Band gap (r²SCANh): 4.62 eV, direct, at Γ. r²SCAN's own gap is 3.82 eV, from a point near k = (0, 0.33, 0) to Γ, and its least direct gap is 3.84 eV. Here k is in the reciprocal axes of the conventional cell."]}, "run_times": {"this_calculation": ["r²SCANh single point with band energies (22 atoms, 20 k-points, bands at 7 k-points): 99 s on 16 vCPUs (Intel Xeon)."]}}